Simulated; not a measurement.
{"formula": "Cr3Rh4Ga", "space_group": "I4/mmm", "property": "magnetocrystalline anisotropy and orbital moments", "method": {"name": "r²SCAN with spin–orbit coupling, in the projected form, by second variation, summed by tetrahedra", "program": "dft", "known_error": "On 20 ferromagnetic metals in our tests, given their measured structures and orders, it had the measured easy direction for 16 and the anisotropy constant within a factor of two for 10, but another order can reverse its sign. r²SCAN has no unique form for spins that can tilt. On 60 random magnets with small cells, in the DFT code but with smearing, older PAW data and coarser k-meshes, the spin–orbit part in its multicollinear form, which we trust less, differed from the projected form's by a median of 21%, and had the other sign for 6. In the projected form, second variation came within 10% of self-consistent runs for 56 of the 58 of those that had both."}, "notes": ["The anisotropy is for 0 K, and includes the dipolar energy. We haven't tested the orbital moments against measurements.", "The remaining notes are on the crystal's structure and ground state.", "r²SCAN puts the magnetic metals Cr, Fe and Co too low in energy beside many of their compounds, so one that has been made can seem unstable, most of all where that element is among its competing phases.", "r²SCAN can give a metal moments that are too large, or that the real one lacks, and can choose the wrong order.", "r²SCAN's large moments on Cr made several metals' volumes over 5% too large in our tests."], "structure": {"cell": {"a": 3.93, "c": 14.105}, "sites": [["Cr", "2a", 0, 0, 0], ["Cr", "4e", 0, 0, 0.2521], ["Rh", "8g", 0, 0.5, 0.1235], ["Ga", "2b", 0, 0, 0.5]], "relaxed_in": "r²SCAN", "starting_structure": "a calculated one from the Alexandria database"}, "values": {"anisotropy_constant_MJ_per_m3": -2.7, "anisotropy_energy_meV_per_magnetic_atom": -0.61, "easy_plane_at_right_angles_to": "c", "direction_is_clear_of_the_k_point_error": true, "orbital_moments_μB": {"spins along c": {"Cr1": -0.015, "Cr2": 0.001, "Rh": 0.008, "Ga": -0.003}, "spins along a": {"Cr1": 0.007, "Cr2": 0.013, "Rh": 0.008, "Ga": -0.001}}}, "ground_state": {"method": "r²SCAN", "program": "dft", "energy_above_hull_meV_per_atom": 29, "magnetic_order": "antiferromagnetic"}, "notes_on_the_results": {"notes": ["In the calculated order, spins are opposed in all of the Cr2–Cr2 pairs at 2.78 Å and in none of the Cr1–Cr2 pairs at 3.56 Å. An element's sites are numbered as they come in the structure. The real crystal's pattern can be another.", "Spin–orbit coupling is added to the collinear state by second variation. In r²SCAN the spin moments within atomic spheres are Cr1 ±2.92, Cr2 ±2.79, Rh ±0.03, Ga ±0.04 μB.", "The spins lie in the plane at right angles to c. Along c they cost 0.61 meV per magnetic atom more, so K = −2.70 MJ/m³, to within about 0.17 from the k-points and how they are summed.", "In meV per magnetic atom, the energy along a less that along c is made of −0.55 from spin–orbit coupling in second variation with smearing, −0.08 from removing the smearing and +0.02 from the dipolar fields between the atoms (without a sample's shape). Half the change in each element's spin–orbit energy is Cr +0.12, Rh −0.66, Ga −0.01. That splits what two elements cause together equally between them, and would add up to the first part if second order were exact.", "Orbital moments are means over a site's atoms, projected on orthogonalised (Löwdin) atomic orbitals, in second variation, and positive where parallel to the atom's spin.", "The dipolar part is summed over the spin density of the run without spin–orbit coupling. It leaves out each atom's field on itself, taking an atom to be all the points that lie nearest to it.", "In its projected form, r²SCAN sees the spin density only along the direction that is being tested, so a tilt of the spins away from that direction has no exchange field.", "The finest k-mesh has 5,400 points. The directions' energies are summed on it by tetrahedra, which have no smearing but converge more slowly with the k-mesh. The density, the spin and orbital moments and the elements' shares have a Gaussian smearing of 0.1 eV. The PAW data and the cutoff, of 528 eV, are the defaults of the DFT code."]}, "run_times": {"this_property": ["r²SCAN single point (16 atoms, 200 k-points, spin-polarised): 16 s on 8 vCPUs (Intel Xeon).", "NumPy and SciPy, dipolar sum over the spin density: 4 s on 8 vCPUs (Intel Xeon).", "r²SCAN single point with force-theorem magnetic anisotropy, continued from the converged state, 2 runs (16 atoms, 200 k-points, spin-polarised): 3.9 min (1,600-point k-mesh for the non-self-consistent bands) and 8.2 min (5,400-point k-mesh for the non-self-consistent bands) on 8 vCPUs (Intel Xeon).", "Together these used 1.7 vCPU-hours."]}}